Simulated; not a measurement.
{"formula": "KFe3F9", "space_group": "Amm2", "property": "relaxed structure and formation energy", "method": {"name": "r²SCAN+U (U = 2.5 eV on Fe)", "program": "dft", "known_error": "On oxides and halides with a U in our tests, it missed measured formation enthalpies by 0.03 eV per atom and volumes by 1% on average. Its competing phases and elements may have used any of our builds. Put on one zero, their energies agreed within 0.13 meV per atom in nine of ten, but about one magnetic run in fifty ended in another state."}, "notes": ["A learned potential took the relaxation's first steps, and DFT finished it. No distortion of lower symmetry was looked for, except any that an order of spins or orbitals brings, so the crystal may be unstable against one.", "The hull is built from a list of measured and predicted phases of these elements, in the same method. Most of those were relaxed by a learned potential and then loosely by DFT, which in a few left the potential's cell as it was.", "The energies of the metals with a U, and of O₂, F₂ and Cl₂, each have a shift that is fitted to measured formation enthalpies.", "In our tests on fluorides of Cr and Co, the method favoured the metal's higher valence by about 0.2 eV per metal atom, which bears on the energy above the hull.", "A label such as Fe1 counts that element's sites, in the structure's order.", "The formation energy is relative to bcc K, Fe's fitted energy and F₂'s fitted energy.", "Our list of phases has no other structure of this formula, so none was compared.", "Its gap is called direct or indirect in the zone of the magnetic cell, which is twice as large as the crystal's primitive cell and folds its bands.", "In our tests on five chlorides and bromides, the gap in r²SCAN with a U was up to 1.5 eV too narrow. We have tested no fluoride, whose gap may be several eV too narrow.", "r²SCAN+U can choose the wrong magnetic order, or give one to a crystal that really has none.", "With a U, an order of the d orbitals can distort a crystal far more than it really does."], "caution": "Some of these results are doubtful; see the notes after them.", "values": {"formation_energy_eV_per_atom": -2.69, "energy_above_hull_meV_per_atom": 19, "band_gap_eV": 0.59, "gap_is_direct": true, "least_direct_gap_eV": 0.59, "density_g_per_cm3": 3.24, "volume_Å3_per_atom": 14.87, "magnetic_order": "antiferromagnetic", "kind_of_order_is_decided_in_this_method": true, "net_moment_μB_per_formula_unit": 0.0, "dimensions_of_bonding": 3, "is_polar": true, "nearest_neighbours_Å": {"Fe–F": 1.88, "K–F": 2.72}, "neighbours": {"K": "7 F (4 at 2.72, 1 at 2.81 and 2 at 3.36 Å) [4 more F at 3.57 Å]", "Fe1": "6 F (2 at 1.96, 2 at 2.08 and 2 at 2.18 Å) [FeF₆ octahedron, uneven bonds, angles 77 to 100°]", "Fe2": "6 F at 1.88 to 1.95 Å [FeF₆ octahedron, angles 86 to 93°]", "F1": "2 Fe at 1.96 Å (167° apart) and 1 K at 2.81 Å", "F2": "2 Fe at 1.95 Å (175° apart) and 1 K at 3.36 Å", "F3": "2 Fe at 1.93 and 2.18 Å (136° apart) and 2 K at 2.72 Å", "F4 and F5": "2 Fe at 1.88 to 2.08 Å (140 to 158° apart)"}, "shortest_distances_of_other_pairs_Å": {"K–Fe": 3.6, "Fe–Fe": 3.72, "K–K": 3.9}, "lowest_mixture_of_other_formulas": [{"formula": "KFeF4", "space_group": "Cmcm", "share_of_atoms": 0.462, "formation_energy_eV_per_atom": -2.843, "structure_is_from": "the Materials Project"}, {"formula": "FeF3", "space_group": "R-3c", "share_of_atoms": 0.308, "formation_energy_eV_per_atom": -2.638, "structure_is_from": "the Materials Project"}, {"formula": "FeF2", "space_group": "P4_2/mnm", "share_of_atoms": 0.231, "formation_energy_eV_per_atom": -2.537, "structure_is_from": "the Materials Project"}], "energy_above_that_mixture_meV_per_atom": 19}, "structure": {"cell": {"a": 3.902, "b": 12.989, "c": 7.627}, "sites": [["K", "2a", 0, 0, 0], ["Fe", "2b", 0.5, 0, 0.3965], ["Fe", "4e", 0.5, 0.2485, 0.6402], ["F", "2a", 0, 0, 0.3682], ["F", "4d", 0, 0.2456, 0.1383], ["F", "4e", 0.5, 0.1042, 0.1728], ["F", "4e", 0.5, 0.1056, 0.6014], ["F", "4e", 0.5, 0.2209, 0.8897]], "relaxed_in": "r²SCAN+U (U = 2.5 eV on Fe)", "before_relaxation": {"source": "a guess, made by putting other elements into a known structure and scaling its cell", "space_group": "P6/mmm", "cell": {"a": 7.534, "c": 4.003}, "sites": [["K", "1a", 0, 0, 0], ["Fe", "3g", 0.5, 0, 0.5], ["F", "3f", 0.5, 0, 0], ["F", "6m", 0.2016, 0.4032, 0.5]]}}, "notes_on_the_results": {"notes": ["The crystal's relaxation began in space group P6/mmm with 13 atoms in the primitive cell, and didn't keep that symmetry.", "Through its 6 F, each Fe shares corners with 6 Fe (Fe–F–Fe 136 to 175°). That count leaves out K.", "Occupations of the d shells' natural orbitals, out of 1 for each spin, with U = 2.5 eV on Fe: Fe2, majority 0.99 × 5 and minority 0.22, 0.19, 0.09, 0.08, 0.07; Fe1, majority 1.00 × 3, 0.99 × 2 and minority 0.99, 0.10, 0.05, 0.03 × 2.", "The electrons with a U may settle in several states, and this is the lowest that a search found in this cell. The orbitals with a U have less symmetry than the starting structure, and the atoms were free to follow."]}, "run_times": {"relaxation_and_ground_state": ["The learned potential PET-OMat, first guess at the structure, which DFT may not use (13 atoms): 7 s on 4 vCPUs (Intel Xeon).", "r²SCAN+U single point (13 atoms, 54 k-points, spin-polarised): 28 s on 4 vCPUs (Intel Xeon).", "r²SCAN+U single point (26 atoms, 5×5×5 k-mesh, spin-polarised, light settings): 18 s on 16 vCPUs (Intel Xeon).", "r²SCAN+U search for the lowest filling of the orbitals, 3 runs (spin-polarised, light settings): from 27 s (26 atoms, 2×2×2 k-mesh) to 10 min (13 atoms, 16 k-points) on 4 vCPUs (Intel Xeon), summing to 14 min.", "r²SCAN+U single point, 14 runs: from 12 s (13 atoms, 54 k-points, spin-polarised) to 46 s (13 atoms, 144 k-points, spin-polarised, light settings) on 4 vCPUs (Intel Xeon), summing to 6.4 min.", "r²SCAN+U single point, 18 runs (spin-polarised): from 10 s (13 atoms, 225 k-points, light settings) to 5.1 min (26 atoms, 312 k-points) on 16 vCPUs (Intel Xeon), summing to 18 min.", "r²SCAN+U relaxation, 8 runs (spin-polarised): from 18 s (13 atoms, 637 k-points, 2 steps) to 4.2 min (26 atoms, 112 k-points, 7 steps) on 16 vCPUs (Intel Xeon), summing to 12 min.", "r²SCAN+U single point with band energies, 2 runs (26 atoms, 5×5×5 k-mesh, spin-polarised): 65 s (bands at 26 k-points) and 78 s (bands at 78 k-points) on 16 vCPUs (Intel Xeon).", "Together these used 9.9 vCPU-hours."]}}